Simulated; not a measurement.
{"formula": "Y6Rh5Au", "space_group": "Cmmm", "property": "electric field gradients and quadrupole couplings", "method": {"name": "r²SCAN", "program": "dft", "known_error": "These runs use's own PAW data, which differ from the ground state's."}, "notes": ["The gradients are for atoms at rest. Vzz is the tensor's principal value of largest size. A coupling is the size of eQVzz/h, for the isotope's tabulated quadrupole moment Q (Stone, IAEA, INDC(NDS)-0833, 2021). A site's number counts its element's sites in the structure's order.", "Spin–orbit coupling is left out, which can move the gradients at and beside Au. In our tests it moved some heavy elements' by next to nothing, and Bi's in Bi₂Se₃ by over half."], "caution": "Some of these results are doubtful; see the notes after them.", "values": {"sites": {"Y1": {"Vzz_1e21_V_per_m2": -0.89, "asymmetry": 0.6}, "Y2": {"Vzz_1e21_V_per_m2": -0.58, "asymmetry": 0.78}, "Rh1": {"Vzz_1e21_V_per_m2": -1.51, "asymmetry": 0.54}, "Rh2": {"Vzz_1e21_V_per_m2": 0.94, "asymmetry": 0.66}, "Rh3": {"Vzz_1e21_V_per_m2": -0.63, "asymmetry": 0.45}, "Au": {"Vzz_1e21_V_per_m2": 1.25, "asymmetry": 0.38, "Vzz_axis": "along c", "isotope": "197Au", "quadrupole_coupling_size_MHz": 16.5, "highest_NQR_line_MHz": 8.48}}}, "structure": {"cell": {"a": 4.878, "b": 14.622, "c": 6.883}, "sites": [["Y", "4k", 0, 0, 0.2433], ["Y", "8n", 0, 0.3306, 0.2475], ["Rh", "2b", 0.5, 0, 0], ["Rh", "4i", 0, 0.1664, 0], ["Rh", "4j", 0, 0.1674, 0.5], ["Au", "2c", 0.5, 0, 0.5]], "relaxed_in": "r²SCAN", "starting_structure": "a calculated one from the Alexandria database"}, "ground_state": {"method": "r²SCAN", "program": "dft", "energy_above_hull_meV_per_atom": 20, "magnetic_order": "none"}, "notes_on_the_results": {"notes": ["At Au, a coarser mesh of k-points changes the gradient by 18%.", "By Löwdin's projections in the DFT code, Au's d orbitals hold 9.57 electrons, and dxy + dx²−y² − (dxz + dyz)/2 − dz² is 0.00, with z along the axis of Vzz. These counts move charge from anions to cations, so they compare only between sites with like neighbours, and to about 0.03 electron. A positive imbalance makes Vzz more positive, but uneven p orbitals, which aren't counted, often outweigh it.", "The gradient at Au is less sure than the known error says. Those of linear gold(I) were 11 to 38% too small, and those of square-planar gold(III) up to 1.9 mm/s off, most of all where the measured one is near zero.", "At Y1, Y2, Rh1, Rh2 and Rh3, a coarser mesh of k-points may change the gradient by up to a quarter, or by 0.04 × 10²¹ V/m² where it is small."]}, "run_times": {"this_property": ["r²SCAN single point with electric field gradients (12 atoms, 756 k-points): 3.1 min on 4 vCPUs (Intel Xeon).", "r²SCAN single point with electric field gradients on a coarser k-mesh as a check (12 atoms, 420 k-points): 92 s on 4 vCPUs (Intel Xeon).", "r²SCAN single point (12 atoms, 360 k-points): 17 s on 16 vCPUs (AMD EPYC).", "Together these used 23 vCPU-minutes."]}}